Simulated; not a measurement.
{"formula": "AgI", "space_group": "P6_3mc", "property": "relaxed structure and ground state", "method": {"name": "vdW-DF-cx", "program": "VASP 6.6.1", "in_general": "The crystal is relaxed with density functional theory in VASP, a plane-wave PAW code, using vdW-DF-cx, a nonlocal van der Waals functional, with spin. DFT starts from a learned potential's guess (PET-MAD or PET-OMat) where that lies near the starting structure, and from the starting structure too where the guess goes far. A few collinear magnetic orders are tried wherever a moment survives, and the relaxation keeps the starting symmetry unless such an order lowers it. All this is at 0 K, for perfectly ordered crystals, without zero-point energy, spin–orbit coupling or a Hubbard U. VASP gives the energies, forces and stresses, and our own optimiser moves the atoms and the cell, with the stress corrected for the finite cutoff.", "caveats": ["Spin–orbit coupling, which is left out, may narrow this gap. In our tests on 207 iodides, pooled over methods from PBE and r²SCAN to hybrids and G₀W₀, it took 0.2 eV off the gap in the median, and up to 0.5."]}, "values": {"volume_Å3_per_atom": 34.22, "density_g_per_cm3": 5.7, "formation_energy_eV_per_atom": -0.137, "band_gap_eV": 1.27, "least_direct_gap_eV": 1.27, "magnetic_order": "none"}, "structure": {"cell": {"a": 4.589, "c": 7.506}, "sites": [["Ag", "2b", "1/3", "2/3", 0], ["I", "2b", "1/3", "2/3", 0.3739]], "relaxed_in": "vdW-DF-cx", "starting_structure": "a measured one from the Crystallography Open Database", "before_relaxation": {"space_group": "P6_3mc", "cell": {"a": 4.59, "c": 7.52}, "sites": [["Ag", "2b", "1/3", "2/3", 0], ["I", "2b", "1/3", "2/3", 0.37]]}}, "measured": ["Measured at an unlisted temperature: a = 4.590 Å and c = 7.520 Å (Helmholz, The Journal of Chemical Physics, 1935; COD 1011025). Cells that old were often given in kX units, and so may be 0.2% too short. The relaxed volume is 0.2% smaller. In the measured cell, the relaxed fractional coordinates put every atom within 0.02 Å of its measured place."], "notes_on_the_results": {"notes": ["Relaxed AgI: space group P6_3mc, 4 atoms in the primitive cell, 34.22 Å³ per atom, 5.70 g/cm³", "Neighbours: Ag has 4 I at 2.81 Å [AgI₄ tetrahedron]. I has 4 Ag at 2.81 Å.", "Formation energy: −0.137 eV per atom, from fcc Ag (space group Fm-3m) and solid I₂ (space group Cmce).", "Magnetism: no moments. No lower state came from starting with parallel or opposed spins.", "Band gap (vdW-DF-cx): 1.27 eV, direct, at Γ. Spin–orbit coupling, which is left out, may narrow this gap. In our tests on 207 iodides, pooled over methods from PBE and r²SCAN to hybrids and G₀W₀, it took 0.2 eV off the gap in the median, and up to 0.5."]}, "run_times": {"this_calculation": ["The learned potential PET-MAD, first guess at the structure, which DFT may not use (4 atoms): 11 s on 4 vCPUs (AMD EPYC).", "VASP, vdW-DF-cx single point, 4 runs (4 atoms): from 19 s (48 k-points, light settings) to 35 s (196 k-points) on 16 vCPUs, summing to 1.7 min.", "The learned potential PET-OMat, finite-difference Hessian to precondition DFT's relaxation (4 atoms): 7 s on 4 vCPUs (Intel Xeon).", "VASP, vdW-DF-cx relaxation (4 atoms, 48 k-points, 4 steps): 80 s on 16 vCPUs (AMD EPYC).", "VASP, vdW-DF-cx single point with band energies (4 atoms, 75 k-points, bands at 63 k-points): 45 s on 16 vCPUs (Intel Xeon).", "Together these used 61 vCPU-minutes."]}}